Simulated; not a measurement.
{"formula": "Sc3MgGa2", "space_group": "P-3m1", "property": "electric field gradients and quadrupole couplings", "method": {"name": "r²SCAN", "program": "dft", "known_error": "In our tests on 74 crystals, 83 quadrupole couplings of various elements lay typically 10% from the measured ones, and within 25% four times in five, though small ones can be far off."}, "notes": ["The gradients are for atoms at rest. Vzz is the tensor's principal value of largest size. A coupling is the size of eQVzz/h, for the isotope's tabulated quadrupole moment Q (Stone, IAEA, INDC(NDS)-0833, 2021). A site's number counts its element's sites in the structure's order."], "caution": "Some of these results are doubtful; see the notes after them.", "structure": {"cell": {"a": 4.804, "c": 11.826}, "sites": [["Sc", "2c", 0, 0, 0.2393], ["Sc", "2d", "1/3", "2/3", 0.073], ["Sc", "2d", "1/3", "2/3", 0.5803], ["Mg", "2d", "1/3", "2/3", 0.3285], ["Ga", "1a", 0, 0, 0], ["Ga", "1b", 0, 0, 0.5], ["Ga", "2d", "1/3", "2/3", 0.8199]], "relaxed_in": "r²SCAN", "starting_structure": "a calculated one from the Alexandria database"}, "values": {"sites": {"Sc1": {"Vzz_1e21_V_per_m2": -0.23, "asymmetry": 0.0, "isotope": "45Sc", "quadrupole_coupling_size_MHz": 1.21, "highest_NQR_line_MHz": 0.259}, "Sc2": {"Vzz_1e21_V_per_m2": 0.4, "asymmetry": 0.0, "isotope": "45Sc", "quadrupole_coupling_size_MHz": 2.15, "highest_NQR_line_MHz": 0.461}, "Sc3": {"Vzz_1e21_V_per_m2": -0.36, "asymmetry": 0.0, "isotope": "45Sc", "quadrupole_coupling_size_MHz": 1.89, "highest_NQR_line_MHz": 0.405}, "Mg": {"Vzz_1e21_V_per_m2": -0.22, "asymmetry": 0.0, "isotope": "25Mg", "quadrupole_coupling_size_MHz": 1.06, "highest_NQR_line_MHz": 0.317}, "Ga1": {"Vzz_1e21_V_per_m2": -0.78, "asymmetry": 0.0, "Vzz_axis": "along c (towards a neighbouring Sc)", "isotope": "69Ga", "quadrupole_coupling_size_MHz": 3.24, "highest_NQR_line_MHz": 1.62}, "Ga2": {"Vzz_1e21_V_per_m2": 2.57, "asymmetry": 0.0, "Vzz_axis": "along c (towards a neighbouring Sc)", "isotope": "69Ga", "quadrupole_coupling_size_MHz": 10.6, "highest_NQR_line_MHz": 5.31}, "Ga3": {"Vzz_1e21_V_per_m2": 0.42, "asymmetry": 0.0, "Vzz_axis": "along c (towards a neighbouring Sc)", "isotope": "69Ga", "quadrupole_coupling_size_MHz": 1.75, "highest_NQR_line_MHz": 0.875}}}, "ground_state": {"method": "r²SCAN", "program": "dft", "energy_above_hull_meV_per_atom": 64, "magnetic_order": "none"}, "notes_on_the_results": {"notes": ["At Ga3, a coarser mesh of k-points changes the gradient by 14%.", "By Löwdin's projections, Ga1's p orbital along the axis of Vzz holds 0.87 electrons, and the two across it 0.87 each on average; Ga2's p orbital along the axis of Vzz holds 1.02 electrons, and the two across it 1.07 each on average; Ga3's p orbital along the axis of Vzz holds 0.95 electrons, and the two across it 0.98 each on average. These counts move charge from anions to cations, so they compare only between sites with like neighbours, and to about 0.03 electron. In our tests an imbalance of under 0.2 electron followed the gradient poorly.", "At Sc1, Sc2, Sc3 and Mg, a coarser mesh of k-points may change the gradient by up to a quarter, or by 0.04 × 10²¹ V/m² where it is small."]}, "run_times": {"this_property": ["r²SCAN single point with electric field gradients (12 atoms, 882 k-points): 15 s on 16 vCPUs (AMD EPYC).", "r²SCAN single point with electric field gradients (12 atoms, 500 k-points): 23 s on 4 vCPUs (AMD EPYC).", "r²SCAN single point (12 atoms, 500 k-points): 29 s on 4 vCPUs (AMD EPYC).", "Together these used 7.5 vCPU-minutes."]}}